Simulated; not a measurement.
{"formula": "Cu3POSe3", "space_group": "Cm", "property": "dielectric response", "method": {"name": "r²SCAN perturbation theory, at 0 K", "program": "dft"}, "notes": ["In our tests on crystals that have gaps under 1.5 eV and no Pb or Bi, the electronic permittivity was up to 40% off.", "Our six compounds of Cu had electronic permittivities 15 to 38% too high.", "The indices and the reflectance, at normal incidence, hold well below the gap and above the vibrations, and the polarisability is by Clausius and Mossotti's relation. A single permittivity is a mean over directions, and the single index and the reflectance follow from the mean electronic permittivity. The principal indices are listed lowest first, and the birefringence is their spread.", "Tensors have x along a and y in the plane of a and b, and a Born tensor is that of the atom at its site's listed position, with a row for each direction of the field. An element's sites are numbered in the structure's order.", "The listed frequencies are harmonic, at Γ and transverse, with each degenerate set given once. Stability away from Γ wasn't calculated.", "The static permittivity is for a cell that keeps its shape, so it leaves out any part from a piezoelectric strain.", "The remaining notes are on the crystal's structure and ground state.", "r²SCAN binds monovalent Cu in oxides too weakly against divalent Cu and the metal, by about 0.1 eV for each Cu atom in our test against measurement. So it makes Cu₂O unstable against CuO and Cu, though the real one is stable.", "r²SCAN puts Cu's and Ag's filled d levels too high, so such a compound's gap is typically 0.6 to 1.1 eV too narrow, and can close."], "caution": "Some of these results are doubtful; see the notes after them.", "values": {"static_permittivity": 12.0, "electronic_permittivity": 9.0, "ionic_permittivity": 2.98, "refractive_index": 3.0, "principal_refractive_indices": [2.797, 2.927, 3.259], "birefringence": 0.462, "reflectance_below_the_gap": 0.25, "electronic_polarisability_Å3_per_formula_unit": 26.2, "static_permittivity_tensor": [[9.59, 0, -0.16], [0, 15.2, 0], [-0.16, 0, 11.1]], "electronic_permittivity_tensor": [[7.95, 0, 0.28], [0, 10.6, 0], [0.28, 0, 8.44]], "born_charges_e": [{"site": "Cu1", "mean": 0.58, "tensor": [[0.5, 0, -0.09], [0, 0.89, 0], [-0.18, 0, 0.33]]}, {"site": "Cu2", "mean": 0.99, "tensor": [[0.89, 0.04, -0.43], [0.34, 1.09, -0.27], [-0.02, -0.25, 1.0]]}, {"site": "P", "mean": 2.86, "tensor": [[2.28, 0, 0.74], [0, 3.02, 0], [0.44, 0, 3.27]]}, {"site": "O", "mean": -2.57, "tensor": [[-2.45, 0, 1.16], [0, -2.27, 0], [1.38, 0, -2.99]]}, {"site": "Se1", "mean": -0.89, "tensor": [[-1.02, 0, -0.15], [0, -0.78, 0], [-0.52, 0, -0.86]]}, {"site": "Se2", "mean": -0.98, "tensor": [[-0.55, -0.13, -0.4], [-0.38, -1.52, -0.26], [-0.55, -0.25, -0.87]]}], "infrared_active_frequencies_cm-1": [40, 56, 62, 81, 95, 96, 138, 149, 163, 172, 179, 192, 213, 236, 241, 258, 264, 292, 396, 399, 998], "permittivity_that_each_adds": [0.31, 0.26, 0.03, 0.06, 0.23, 0.27, 0.22, 0.11, 0.19, 0.0, 0.05, 0.05, 0.01, 0.01, 0.03, 0.02, 0.13, 0.13, 0.38, 0.39, 0.11], "other_optical_frequencies_cm-1": [], "highest_polar_longitudinal_frequency_cm-1": 1019}, "structure": {"cell": {"a": 8.215, "b": 7.454, "c": 6.353, "beta": 129.07}, "sites": [["Cu", "2a", 0, 0, 0], ["Cu", "4b", 0.1694, 0.282, 0.5932], ["P", "2a", 0.6441, 0, 0.1264], ["O", "2a", 0.5835, 0, 0.31], ["Se", "2a", 0.9981, 0, 0.364], ["Se", "4b", 0.0346, 0.264, 0.8372]], "relaxed_in": "r²SCAN", "starting_structure": "a calculated one from the Open Quantum Materials Database"}, "ground_state": {"method": "r²SCAN", "program": "dft", "energy_above_hull_meV_per_atom": 122, "magnetic_order": "none"}, "notes_on_the_results": {"notes": ["The k-mesh may be coarse for the vibrations. It wasn't refined further, since a small error in their forces would change the static permittivity by under 4%.", "The least direct gap is only 0.74 eV in r²SCAN, whose gaps are usually too narrow, so the electronic permittivity and the figures that follow from it may be too large. In our tests r²SCAN's ε∞ was 7% above measurement in GaAs, but 29% in Cu₂O, whose band edge has d states.", "Of the 2.98 that the ions add to the mean permittivity, 0.39 comes from the vibration at 399 cm⁻¹ (kinetic energy 77% P and 14% O), 0.38 from that at 396 cm⁻¹ (78% P and 11% O) and 0.31 from that at 40 cm⁻¹ (56% Cu and 43% Se). The polar vibrations' mean frequency, weighted by what each adds and taken over inverse squares, is 89 cm⁻¹.", "The lowest optical vibration's kinetic energy is 56% Cu and 43% Se, and the highest one's 63% O and 37% P."], "on_the_method": {"known_error": "In our tests against measurements, in r²SCAN, electronic permittivities over 5, in transition metals' compounds, were typically 16% too high (12 crystals), and static ones under 20 in those compounds were 13% off (10, mostly measured at room temperature)."}}, "run_times": {"this_property": ["r²SCAN DFPT Γ-point phonons, permittivity and Born charges with their ground state (8 atoms, 252 k-points, further k-points of its own for the field's response): 2.5 min on 16 vCPUs (AMD EPYC)."]}}